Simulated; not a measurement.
{"material": "amorphous Al₀.₅Ge₀.₅O₁.₂₇N₀.₃₂ on GaN", "family": "amorphous insulators on GaN and silicon carbide", "design": {"channel": "GaN", "host": "Al", "guest": "Ge", "share": 0.5, "nitrogen": 0.2}, "what": "one cell of amorphous Al₀.₅Ge₀.₅O₁.₂₇N₀.₃₂", "formula": "Al23Ge23N15O58", "method": "Quenched from the melt with the learned potential PET-MAD, which also gave the vibrations, and relaxed with its cell in r²SCAN (our DFT code). The gap with vibrations is from one snapshot, so its difference from the gap at rest is noisy. A gap is at Γ. It passes over one filled level for every 20 anions, and up to as many empty ones that are spread over fewer than ten atoms. The optical permittivity is from r²SCAN in VASP.", "check_against_measurements": {"summary": "Barriers for holes were compared with 18 photoemission values from three groups, mostly of simple oxides on GaN. A change of insulator within one group's values was 0.63 eV off, against 1.03 eV for predicting no change, but among the metal oxides alone it was hardly better than predicting no change. Barriers for electrons failed the same check (1.6 eV off, no better than no change), and oxynitrides, the interface's own dipole and the other properties are unchecked.", "properties": {"barrier for holes": {"bar": "missed, with an error in a change of 0.63 eV, where 0.5 was allowed and predicting no change gives 1.03", "least_change_taken_as_resolved": "0.65 eV"}}, "failed": {"barrier for electrons": "an error in a change of 1.63 eV, against a bar of 0.50 and 1.60 for predicting no change"}}, "known_limit": "Against 12 measured cases on GaN and SiC, ten of this method's conduction edges were within about 0.8 eV, as often high as low. MgO's was about 3 eV too low, and that of an oxide of Al and Ti 1.5 eV too high. So a change in the barrier for electrons between insulators was no better than predicting none.", "caveats": ["By our own rule, a cell is partly crystallised if its cations' strongest Bragg peak is over half a perfect crystal's. Glassy ones have 0.15 to 0.4 of it, and some lie between.", "The hybrid's gaps of these glasses can miss those of real films by about 2 eV either way. Silica's is 9.9 eV against a measured 8.9 (Afanas'ev and Stesmans, 2000), and MgO's barriers on GaN are 2.3 eV for holes and 0.1 for electrons, against a measured 1.2 and 2.8 (Supardan and colleagues, 2019)."], "quench_ps": 15.0, "partly_crystallised": false, "density_g_cm3": 3.473, "optical_permittivity_zz": 2.897, "gap_ev": {"r2scan": 3.114, "hse06": 4.14, "dielectric_dependent_pbe0": 5.794, "dielectric_dependent_pbe0_with_vibrations": 5.542}, "cations": {"Al": {"anions_around": 4.13, "median_bond_angstrom": 1.805}, "Ge": {"anions_around": 4.043, "median_bond_angstrom": 1.79}}, "largest_force_left_ev_angstrom": 0.042, "structure_from_learned_potential": {"lattice_angstrom": [[11.798, 0.0, 0.0], [0.0, 11.798, 0.0], [0.0, 0.0, 11.798]], "sites_fractional": [["O", 0.1414, 0.6601, 0.1557], ["O", 0.3455, 0.4689, 0.1138], ["O", 0.1442, 0.2984, 0.8906], ["O", 0.6403, 0.8745, 0.333], ["Al", 0.0651, 0.2815, 0.0287], ["O", 0.1859, 0.7718, 0.9468], ["Al", 0.2911, 0.2706, 0.8465], ["O", 0.3551, 0.9861, 0.9482], ["Al", 0.4581, 0.4449, 0.0218], ["N", 0.2203, 0.794, 0.5111], ["O", 0.1536, 0.3704, 0.5255], ["O", 0.4175, 0.7695, 0.9312], ["Ge", 0.2986, 0.5217, 0.7878], ["O", 0.0438, 0.8252, 0.665], ["Al", 0.7209, 0.3608, 0.1194], ["O", 0.9746, 0.3602, 0.4158], ["Al", 0.0065, 0.3381, 0.5706], ["Al", 0.7221, 0.6597, 0.7934], ["Al", 0.2407, 0.0088, 0.8582], ["Al", 0.5656, 0.9474, 0.6636], ["Ge", 0.8517, 0.4586, 0.6834], ["O", 0.7962, 0.2736, 0.0341], ["Ge", 0.7946, 0.6827, 0.544], ["Ge", 0.181, 0.5859, 0.2817], ["O", 0.6655, 0.6795, 0.1931], ["Al", 0.9246, 0.5116, 0.073], ["Ge", 0.4029, 0.8816, 0.0387], ["O", 0.2832, 0.1352, 0.7857], ["Al", 0.5731, 0.8211, 0.4587], ["O", 0.4497, 0.0293, 0.6538], ["O", 0.7637, 0.3343, 0.2696], ["Ge", 0.5073, 0.2115, 0.0396], ["O", 0.6185, 0.1322, 0.9845], ["N", 0.3447, 0.6607, 0.7485], ["O", 0.9047, 0.6571, 0.0807], ["O", 0.6431, 0.9452, 0.5275], ["Ge", 0.4334, 0.1539, 0.281], ["Al", 0.4843, 0.64, 0.8895], ["N", 0.5128, 0.889, 0.1445], ["O", 0.8383, 0.9528, 0.3442], ["O", 0.4418, 0.637, 0.5191], ["O", 0.0591, 0.5767, 0.3618], ["Ge", 0.78, 0.0164, 0.8181], ["Ge", 0.7657, 0.9977, 0.4649], ["N", 0.7894, 0.7459, 0.6813], ["O", 0.6669, 0.6875, 0.4525], ["O", 0.7671, 0.4943, 0.0736], ["N", 0.7732, 0.1495, 0.4573], ["O", 0.6516, 0.9537, 0.7832], ["O", 0.9945, 0.4192, 0.9713], ["O", 0.8213, 0.5367, 0.5574], ["Al", 0.8877, 0.4177, 0.3098], ["Ge", 0.6498, 0.8463, 0.1912], ["O", 0.5722, 0.6458, 0.766], ["O", 0.8228, 0.5574, 0.3241], ["O", 0.4105, 0.2901, 0.9495], ["O", 0.0012, 0.1799, 0.5696], ["O", 0.7759, 0.5184, 0.7924], ["N", 0.2976, 0.3798, 0.7322], ["Ge", 0.717, 0.1937, 0.3223], ["Ge", 0.2783, 0.358, 0.181], ["Ge", 0.0727, 0.4263, 0.8396], ["Ge", 0.5215, 0.3597, 0.272], ["N", 0.2938, 0.8581, 0.1512], ["Ge", 0.951, 0.8727, 0.3943], ["O", 0.4315, 0.1261, 0.1312], ["Al", 0.94, 0.655, 0.3477], ["O", 0.5541, 0.5741, 0.0132], ["O", 0.961, 0.4237, 0.1838], ["N", 0.5556, 0.4943, 0.3317], ["O", 0.2528, 0.8935, 0.7577], ["O", 0.7966, 0.1313, 0.7259], ["O", 0.7184, 0.7049, 0.9357], ["N", 0.0014, 0.4254, 0.7074], ["O", 0.8732, 0.963, 0.569], ["O", 0.023, 0.8859, 0.0729], ["Al", 0.1745, 0.8763, 0.6249], ["Al", 0.2865, 0.7725, 0.8402], ["Al", 0.9096, 0.7974, 0.1265], ["Ge", 0.1704, 0.7942, 0.09], ["N", 0.5677, 0.221, 0.3278], ["O", 0.1882, 0.2745, 0.1074], ["Al", 0.4271, 0.5271, 0.4172], ["Ge", 0.3257, 0.7263, 0.4458], ["O", 0.1406, 0.188, 0.3788], ["Al", 0.4694, 0.6841, 0.6576], ["O", 0.3174, 0.2076, 0.5539], ["Al", 0.6729, 0.5953, 0.3277], ["O", 0.9675, 0.7821, 0.267], ["N", 0.9105, 0.7446, 0.4691], ["O", 0.4393, 0.8108, 0.3806], ["Al", 0.8444, 0.1783, 0.5968], ["Ge", 0.2954, 0.3469, 0.5828], ["O", 0.3859, 0.029, 0.3344], ["Al", 0.3239, 0.0936, 0.6422], ["O", 0.1807, 0.4265, 0.2762], ["N", 0.314, 0.6104, 0.3447], ["Ge", 0.9033, 0.8521, 0.6747], ["O", 0.7408, 0.1085, 0.1993], ["O", 0.3912, 0.4195, 0.5053], ["O", 0.0014, 0.1536, 0.0629], ["O", 0.1897, 0.0291, 0.589], ["Ge", 0.9905, 0.0243, 0.9904], ["O", 0.5231, 0.8114, 0.6098], ["O", 0.1014, 0.0245, 0.897], ["O", 0.1674, 0.5382, 0.8591], ["Al", 0.402, 0.8992, 0.2631], ["N", 0.8345, 0.0373, 0.9638], ["Ge", 0.7572, 0.1334, 0.0514], ["Al", 0.1202, 0.3348, 0.381], ["O", 0.8922, 0.9194, 0.8038], ["O", 0.0617, 0.9678, 0.4139], ["O", 0.7771, 0.8617, 0.1229], ["Ge", 0.693, 0.6232, 0.0529], ["O", 0.846, 0.3284, 0.6031], ["N", 0.5622, 0.3484, 0.1093], ["N", 0.3747, 0.2996, 0.2825], ["O", 0.4066, 0.5096, 0.8955], ["Ge", 0.1001, 0.094, 0.484]]}, "structure_after_r2scan": {"lattice_angstrom": [[11.69, 0.095, -0.242], [0.095, 11.946, 0.194], [-0.242, 0.194, 11.75]], "sites_fractional": [["O", 0.1292, 0.6598, 0.1521], ["O", 0.3434, 0.4769, 0.1173], ["O", 0.1397, 0.2924, 0.886], ["O", 0.6289, 0.8839, 0.3317], ["Al", 0.0675, 0.2753, 0.0229], ["O", 0.1814, 0.7652, 0.9424], ["Al", 0.2853, 0.2611, 0.8399], ["O", 0.3496, 0.9859, 0.9459], ["Al", 0.4683, 0.4727, 0.0434], ["N", 0.2116, 0.7895, 0.5054], ["O", 0.1527, 0.3703, 0.5255], ["O", 0.4151, 0.7683, 0.9289], ["Ge", 0.3082, 0.5146, 0.7929], ["O", 0.0501, 0.8228, 0.673], ["Al", 0.7212, 0.3626, 0.1141], ["O", 0.969, 0.3636, 0.4206], ["Al", 0.0076, 0.34, 0.5742], ["Al", 0.7256, 0.657, 0.7947], ["Al", 0.236, 0.0044, 0.8488], ["Al", 0.5635, 0.9433, 0.6613], ["Ge", 0.8509, 0.4581, 0.6852], ["O", 0.8021, 0.2778, 0.0347], ["Ge", 0.7969, 0.6835, 0.5469], ["Ge", 0.1782, 0.5852, 0.2808], ["O", 0.6702, 0.686, 0.1993], ["Al", 0.9251, 0.5105, 0.0731], ["Ge", 0.3994, 0.8771, 0.0341], ["O", 0.2725, 0.1311, 0.7751], ["Al", 0.5714, 0.8242, 0.4581], ["O", 0.4459, 0.0247, 0.6512], ["O", 0.7642, 0.3351, 0.2667], ["Ge", 0.5042, 0.2185, 0.0353], ["O", 0.6198, 0.1466, 0.9799], ["N", 0.347, 0.6558, 0.7524], ["O", 0.8869, 0.6576, 0.0874], ["O", 0.6432, 0.9447, 0.5296], ["Ge", 0.44, 0.1538, 0.2789], ["Al", 0.489, 0.643, 0.8897], ["N", 0.5103, 0.8892, 0.1404], ["O", 0.8284, 0.9425, 0.3504], ["O", 0.4393, 0.6342, 0.5219], ["O", 0.0606, 0.5749, 0.3639], ["Ge", 0.7785, 0.0115, 0.818], ["Ge", 0.7676, 0.9955, 0.471], ["N", 0.7956, 0.7423, 0.6844], ["O", 0.6653, 0.6923, 0.4518], ["O", 0.7672, 0.4948, 0.0701], ["N", 0.7835, 0.1444, 0.4558], ["O", 0.65, 0.9492, 0.7845], ["O", 0.9991, 0.422, 0.9732], ["O", 0.81, 0.5368, 0.5594], ["Al", 0.8821, 0.422, 0.3108], ["Ge", 0.6486, 0.8495, 0.1933], ["O", 0.5745, 0.6443, 0.7666], ["O", 0.8205, 0.559, 0.328], ["O", 0.3973, 0.2721, 0.9418], ["O", 0.0028, 0.182, 0.5735], ["O", 0.7809, 0.5166, 0.7958], ["N", 0.2988, 0.3786, 0.7319], ["Ge", 0.7254, 0.192, 0.3183], ["Ge", 0.2786, 0.3635, 0.1822], ["Ge", 0.0765, 0.4278, 0.8411], ["Ge", 0.5262, 0.359, 0.2765], ["N", 0.2924, 0.853, 0.1462], ["Ge", 0.9505, 0.8684, 0.4], ["O", 0.4439, 0.1273, 0.1317], ["Al", 0.9395, 0.6538, 0.3507], ["O", 0.5602, 0.5929, 0.0254], ["O", 0.9618, 0.4304, 0.1919], ["N", 0.5555, 0.4946, 0.3332], ["O", 0.254, 0.8895, 0.754], ["O", 0.7953, 0.1221, 0.7197], ["O", 0.7206, 0.7081, 0.9319], ["N", 0.0042, 0.4311, 0.7057], ["O", 0.8787, 0.9535, 0.5734], ["O", 0.0217, 0.8803, 0.0687], ["Al", 0.1754, 0.874, 0.6179], ["Al", 0.2815, 0.7656, 0.8378], ["Al", 0.9077, 0.7997, 0.1284], ["Ge", 0.1682, 0.7905, 0.0848], ["N", 0.5756, 0.2189, 0.3294], ["O", 0.1853, 0.2816, 0.1122], ["Al", 0.4276, 0.5294, 0.4177], ["Ge", 0.3213, 0.7279, 0.4424], ["O", 0.1293, 0.1937, 0.3761], ["Al", 0.4675, 0.6841, 0.6576], ["O", 0.3194, 0.2109, 0.5531], ["Al", 0.6703, 0.598, 0.3319], ["O", 0.9656, 0.7829, 0.2709], ["N", 0.914, 0.7379, 0.4722], ["O", 0.4348, 0.8112, 0.3803], ["Al", 0.8461, 0.1813, 0.5977], ["Ge", 0.2982, 0.3482, 0.5822], ["O", 0.3891, 0.0291, 0.3286], ["Al", 0.3204, 0.0928, 0.6372], ["O", 0.1841, 0.4291, 0.2794], ["N", 0.3132, 0.616, 0.3408], ["Ge", 0.908, 0.8475, 0.6854], ["O", 0.7494, 0.1119, 0.1966], ["O", 0.3918, 0.4182, 0.5011], ["O", 0.0116, 0.1462, 0.0578], ["O", 0.189, 0.0268, 0.5814], ["Ge", 0.9918, 0.0216, 0.9854], ["O", 0.5207, 0.8105, 0.6076], ["O", 0.0971, 0.0189, 0.8892], ["O", 0.1797, 0.5286, 0.8673], ["Al", 0.4031, 0.9017, 0.2582], ["N", 0.8345, 0.042, 0.9619], ["Ge", 0.7602, 0.1393, 0.047], ["Al", 0.1138, 0.3397, 0.3805], ["O", 0.8917, 0.9119, 0.8137], ["O", 0.0517, 0.9744, 0.4103], ["O", 0.7738, 0.8646, 0.1224], ["Ge", 0.7106, 0.6355, 0.0599], ["O", 0.8459, 0.3281, 0.6099], ["N", 0.5608, 0.3533, 0.1089], ["N", 0.3806, 0.2983, 0.2798], ["O", 0.4233, 0.5056, 0.9009], ["Ge", 0.0917, 0.0975, 0.4804]]}, "run_times": ["r²SCAN and HSE06 on the channel's crystal in our DFT code (4 atoms): 11 s on 16 vCPUs (Intel Xeon).", "melt, quench and vibrations of the glass with PET-MAD, 6 runs (119 atoms): 2,036 to 2,453 s each on 4 vCPUs (AMD EPYC).", "r²SCAN relaxation of the glass in our DFT code, 6 runs (119 atoms): 156 to 549 s each on 16 vCPUs (AMD EPYC, Intel Xeon).", "levels of the glass in our DFT code, once with HSE06 and twice with dielectric-dependent PBE0, 6 runs (119 atoms): 254 to 769 s each on 16 vCPUs (AMD EPYC, Intel Xeon).", "melt and quench of the insulator on the channel with PET-MAD, 10 runs (306 atoms): 815 to 2,734 s each on 16 vCPUs (AMD EPYC, Intel Xeon).", "r²SCAN relaxation of the stack in our DFT code, 10 runs (396 atoms): 399 to 2,126 s each on 16 vCPUs (AMD EPYC, Intel Xeon)."]}